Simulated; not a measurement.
{"step": "HfH(NH2)CpCl* → HfHCpCl* + NH2*", "abbreviations": {"Cp": "cyclopentadienyl, C5H5"}, "face": "HfN(100)", "about": "Part of a network of reactions for the thermal atomic layer deposition of HfN on itself. The slab was cut from the crystal at rev-vdW-DF2's lattice (a = 4.529 Å), and is 6.9 Å thick, with its lowest 50% of atoms held and Hf and N outermost. In rev-vdW-DF2 it had the lowest surface energy of 6 endings with the film's own formula, of 6 low-index faces that aren't polar, each in its smallest cell. In rev-vdW-DF2's tests of this slab with Cl, CO and an adatom, a finer k-mesh than the energies' moved an energy of adsorption by up to 0.02 eV (1.1%), a wider cell (where the site was the same) by 0.01 eV (0.6%), and more held layers by 0.07 eV (3.0%), where the percentages are of those energies' mean size. Its low work function can bring the program's warning of density in the vacuum, but 7.5 Å more vacuum moved the energies of NH₃, NH₂ and Br by at most 0.001 eV (0.1% of their binding). Vibrations are taken on a rigid slab, so by the reduced mass the stretch of a bond to one of its N, other than H's, can be a quarter or more too low.", "method": "Plane-wave PAW DFT in our DFT code. rev-vdW-DF2 made the structures and vibrations, from starts that learned potentials proposed, and r²SCAN+rVV10, optB88-vdW and RPBE are single points on those structures. optB88-vdW is close kin to rev-vdW-DF2, so their agreement shows little, and RPBE has no dispersion, so it binds large fragments too weakly. A star marks what is adsorbed. Each fragment is alone in its cell on a clean face, where a film that grows is crowded and rough. Energies are electronic, with no zero-point energy unless they say so. The slab is Hf40N40, with its lowest 40 atoms held, in a cell of 1.03 nm² by 25 Å, with a dipole correction. Its k-mesh is 2×2 shifted for structures and 3×3 for energies, which are extrapolated from a Gaussian smearing of 0.2 eV. Each energy had a search for lower electronic states. rev-vdW-DF2's also tested for a magnet, and the other methods have spin only where it found one. Wavenumbers are with the slab held still, so by the reduced mass the stretch of a bond to one of its atoms is too low, by up to about half where that atom is much the lighter. Reactants and products are each at their lowest found, and apart, from runs that aren't among those timed here. Atoms count as bonded within 1.22 times the sum of their covalent radii plus 0.1 Å, and hollows of different stacking aren't told apart.", "search": "The learned potential PET-MAD began 18 scans and 40 guesses with the bonds half made, and refined the lowest, which it also tried at 24 other places. Another learned potential climbed from 32 copies of the lowest tops. DFT tried 2 of the lowest paths, and a lower one may exist. Moves between sites and conformers are taken to be faster than the step. One calculator jumped between all these structures, which is the likely cause of any warning on its trajectory's energy.", "known_errors": ["Against 15 barriers of small molecules on Ru, Rh, Ir and NiAl, derived from measurements (three are those of functionals that match molecular beams, one of them RPBE), the mean absolute error was 0.41 eV (46% of the mean size) in rev-vdW-DF2, 0.50 (55%) in r²SCAN+rVV10, 0.35 (39%) in optB88-vdW and 0.16 (18%) in RPBE. On average rev-vdW-DF2 put the 7 from the gas 0.56 eV (77%) too low, the 5 splittings on the surface 0.29 eV (31%) too low and the 3 recombinations 0.28 eV (22%) too high. In rev-vdW-DF2, 29 differences between them of over 0.2 eV (0.87 on average) were 58% off, and 86% had the right sign. So rev-vdW-DF2 missed our pass mark (0.2 eV and 25%, with differences under 50% off and 85% right in sign). RPBE met it. Trends between faces are barely tested. No measured case had a halogen, a precursor or a large ligand, or was on Mo or a silicide.", "In all 26 whole reactions that were checked against tabulated enthalpies (of metal halides, carbonyls and RuO₄), all four methods put the way from the gaseous precursor to the film too far uphill, by a mean 1.6 to 1.9 eV a molecule (47% to 57% of the mean size). Their spread doesn't show this error, and how it's shared among the steps is unknown.", "A random 162 steps were searched again on PET-MAD alone, about three times as hard and from another seed. In rev-vdW-DF2 its top was over 0.1 eV lower (about 14% of a typical barrier) in 24, and that much higher in 11. Only 10 of the lower ones were converged saddles that lead to the products, and those were at most 0.5 eV lower.", "As a test of the program alone, VASP made r²SCAN+rVV10 single points on the same structures for 1099 steps of smaller fragments without spin. Its barriers differed from our DFT code's by a mean 0.004 eV (0.6% of their mean size), and by at most 0.03."], "outcome": "The top is a saddle that was converged on DFT's forces, with a negative curvature along its mode. DFT relaxations from its two sides gave the structures before and after it. Those could stop at 0.05 eV/Å, so either may be a shelf and no true minimum.", "top_above_the_reactants_eV": {"rev-vdW-DF2": 0.87, "r²SCAN+rVV10": 0.91, "optB88-vdW": 0.86, "RPBE": 0.9, "range": "0.05 eV, 6% of their mean size (0.05 eV without RPBE)"}, "reaction_energy_eV": {"rev-vdW-DF2": 0.73, "r²SCAN+rVV10": 0.71, "optB88-vdW": 0.72, "RPBE": 0.66, "range": "0.07 eV, 10% of their mean size (0.02 eV without RPBE)", "signs": "agree"}, "rates": {"about": "By transition-state theory, at kT/h over the highest in free energy of the top and the two sides, with no tunnelling, diffusion or count of equivalent paths. Where two fragments meet, a constant is per site, and is to be multiplied by both coverages. The adsorbate's atoms vibrate harmonically on a rigid slab, with imaginary modes and those under 50 cm⁻¹ raised to that, which understates the entropy of what is loosely bound.", "°C": [200, 300, 400], "forward": {"rev-vdW-DF2_zero_point_change_to_the_top_eV": -0.04, "rev-vdW-DF2_prefactor_over_the_top_at_300_°C_per_s": "5.0e+12", "log10_rate_constant_per_s": {"rev-vdW-DF2": [3.9, 5.5, 6.6], "r²SCAN+rVV10": [3.5, 5.1, 6.3], "optB88-vdW": [3.9, 5.5, 6.6], "RPBE": [3.5, 5.2, 6.3], "range": [0.4, 0.4, 0.3], "range_without_RPBE": [0.4, 0.4, 0.3]}}, "backward": {"rev-vdW-DF2_zero_point_change_to_the_top_eV": -0.02, "rev-vdW-DF2_prefactor_over_the_top_at_300_°C_per_s": "3.1e+12", "log10_rate_constant_per_s": {"rev-vdW-DF2": [11.2, 11.4, 11.6], "r²SCAN+rVV10": [10.5, 10.9, 11.1], "optB88-vdW": [11.1, 11.4, 11.5], "RPBE": [10.1, 10.6, 10.9], "range": [1.1, 0.8, 0.7], "range_without_RPBE": [0.7, 0.5, 0.5]}}}, "in_rev-vdW-DF2": {"apart": {"HfH(NH2)CpCl*": "Hf to 4 Hf and 1 N; Cl to 1 Hf; H to 1 Hf; N to 1 Hf", "HfHCpCl*": "Hf to 4 Hf and 1 N; C to 1 Hf; Cl to 1 Hf; H to 1 Hf", "NH2*": "N to 2 Hf"}, "along_the_path": {"before": {"eV_against_the_top_on_the_structures_mesh": -0.87, "parting_Hf1–N14_Å": 2.25, "bonded": "Hf to 4 Hf and 1 N; Cl to 1 Hf; H to 1 Hf; N to 1 Hf"}, "top": {"eV_against_the_top_on_the_structures_mesh": 0.0, "parting_Hf1–N14_Å": 3.08, "bonded": "Hf to 4 Hf and 1 N; C to 1 Hf; Cl to 1 Hf; H to 1 Hf; N to 2 Hf"}, "after": {"eV_against_the_top_on_the_structures_mesh": -0.23, "parting_Hf1–N14_Å": 3.76, "bonded": "Hf to 4 Hf and 1 N; C to 1 Hf; Cl to 1 Hf; H to 1 Hf; N to 2 Hf"}}, "at_the_top": {"bonds_to_the_slab_Å": {"Hf1–N(s)": [2.21], "Hf1–Hf(s)": [3.11, 3.13, 3.23, 3.25], "C6–Hf(s)": [2.79], "Cl12–Hf(s)": [2.63], "H13–Hf(s)": [2.03], "N14–Hf(s)": [2.24, 2.81]}, "own_bonds_Å": {"Hf1–C2": 2.51, "Hf1–C4": 2.48, "C2–C4": 1.41, "Hf1–C6": 2.42, "C4–C6": 1.43, "Hf1–C8": 2.43, "C6–C8": 1.44, "Hf1–C10": 2.47, "C2–C10": 1.43, "C8–C10": 1.43, "Hf1–Cl12": 2.52, "Hf1–H13": 1.93}, "bader_charge_e": -0.97, "bader_charges_e": {"Hf1": 1.66, "C2": -0.14, "C4": -0.12, "C6": -0.3, "C8": -0.18, "C10": -0.16, "Cl12": -0.73, "N14": -1.28}, "work_function_eV": {"clean": 2.87, "with_it": 2.97}, "d_band_centre_of_the_bonded_atoms_when_clean_eV": 1.44, "largest_move_of_a_slab_atom_Å": 0.18, "wavenumbers_cm-1": "189i 58 67 82 92 100 115 140 181 214 264 269 280 304 407 511 583 588 593 629 669 733 761 780 801 827 849 873 961 989 1035 1048 1090 1113 1229 1319 1345 1397 1405 1431 1489 2960 3119 3128 3138 3148 3347 3441", "structure_Å": "Hf1 0.00 0.00 2.17; C2 0.09 0.92 4.51; H3 -0.60 0.56 5.27; C4 -0.15 2.00 3.63; H5 -1.04 2.62 3.60; C6 0.98 2.13 2.75; H7 1.21 3.04 2.17; C8 1.93 1.12 3.13; H9 2.92 0.98 2.69; C10 1.36 0.37 4.20; H11 1.82 -0.48 4.70; Cl12 -1.18 -2.19 2.57; H13 -1.76 0.77 1.95; N14 2.17 -2.17 1.97; H15 2.90 -1.95 2.65; H16 1.42 -2.66 2.46; Hf(s) 0.93 2.02 -0.03; Hf(s) 1.97 -1.07 0.03; Hf(s) -2.14 1.02 -0.03; Hf(s) -1.14 -2.08 -0.05; N(s) -0.10 -0.07 -0.03; Hf(s) 2.92 -4.01 -0.03"}}, "run_times": ["a search for a fragment's poses with the learned potential PET-MAD (96 atoms): 472 s on 16 vCPUs (Intel Xeon).", "a search for a step's saddles with the learned potential PET-MAD (96 atoms): 765 s on 16 vCPUs (AMD EPYC).", "rev-vdW-DF2 search for a saddle and its ends in our DFT code, with the learned potential PET-MAD choosing the steps (96 atoms): 1,304 s on 16 vCPUs (Intel Xeon).", "rev-vdW-DF2 relaxation of a slab in our DFT code (80 atoms): 41 s on 16 vCPUs (AMD EPYC).", "rev-vdW-DF2 single point on a slab in our DFT code, with a search for lower electronic states, 3 runs (80 to 96 atoms): 50 to 683 s each on 16 vCPUs (AMD EPYC, Intel Xeon).", "r²SCAN+rVV10 single point on a slab in our DFT code, with a search for lower electronic states, 2 runs (80 to 96 atoms): 185 to 421 s each on 16 vCPUs (AMD EPYC, Intel Xeon).", "optB88-vdW single point on a slab in our DFT code, with a search for lower electronic states, 2 runs (80 to 96 atoms): 68 to 117 s each on 16 vCPUs (AMD EPYC).", "RPBE single point on a slab in our DFT code, with a search for lower electronic states, 2 runs (80 to 96 atoms): 60 s each on 16 vCPUs (AMD EPYC).", "searches for saddles and their ends with a learned potential, and not DFT (96 atoms): 29 s on one shared H100.", "rev-vdW-DF2 force constants of an adsorbate by finite differences in our DFT code, 3 runs (96 atoms): 667 to 845 s each on 16 vCPUs (AMD EPYC)."]}